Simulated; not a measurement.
{"formula": "MgGa2TeSe6", "space_group": "C2/c", "property": "relaxed structure and formation energy", "method": {"name": "r²SCAN+rVV10", "program": "dft"}, "notes": ["A learned potential took the relaxation's first steps, and DFT finished it. No distortion of lower symmetry was looked for, except any that an order of spins or orbitals brings, so the crystal may be unstable against one.", "The values with spin–orbit coupling rest on a further run, with no atom moved. All the others leave it out.", "The hull is built from a list of measured and predicted phases of these elements, in the same method. Most of those were relaxed by a learned potential and then loosely by DFT, which in a few left the potential's cell as it was.", "A label such as Se1 counts that element's sites, in the structure's order.", "Our list of phases has no other structure of this formula, so none was compared.", "Without spin–orbit coupling, a narrow gap in r²SCAN+rVV10 of a compound of Sb, Te, Hg or Tl can be too wide as well as too narrow."], "values": {"formation_energy_eV_per_atom": -0.579, "energy_above_hull_meV_per_atom": 79, "cohesive_energy_eV_per_atom": 3.24, "band_gap_eV": 1.02, "gap_is_direct": false, "least_direct_gap_eV": 1.13, "density_g_per_cm3": 5.11, "volume_Å3_per_atom": 24.89, "magnetic_order": "none", "formation_energy_with_spin_orbit_eV_per_atom": -0.575, "band_gap_with_spin_orbit_eV": 0.98, "least_direct_gap_with_spin_orbit_eV": 1.08, "dimensions_of_bonding": 3, "is_polar": false, "nearest_neighbours_Å": {"Ga–Se": 2.37, "Mg–Se": 2.62, "Te–Se": 2.63}, "neighbours": {"Mg": "6 Se (2 at 2.62, 2 at 2.73 and 2 at 2.80 Å) [MgSe₆ octahedron, angles 79 to 123°]", "Ga": "4 Se at 2.37 to 2.49 Å [GaSe₄ tetrahedron, angles 105 to 116°]", "Te": "4 Se (2 at 2.63 and 2 at 2.80 Å)", "Se1": "1 Ga at 2.49 Å, 1 Te at 2.63 Å and 2 Mg at 2.73 and 2.80 Å", "Se2": "2 Ga at 2.38 and 2.39 Å (118° apart)", "Se3": "1 Ga at 2.37 Å, 1 Mg at 2.62 Å and 1 Te at 2.80 Å"}, "lowest_mixture_of_other_formulas": [{"formula": "Ga2TeSe4", "space_group": "I4/m", "share_of_atoms": 0.7, "formation_energy_eV_per_atom": -0.509, "structure_is_from": "OQMD"}, {"formula": "MgSe2", "space_group": "Pa-3", "share_of_atoms": 0.3, "formation_energy_eV_per_atom": -1.004, "structure_is_from": "the Materials Project"}], "energy_above_that_mixture_meV_per_atom": 79}, "structure": {"cell": {"a": 13.027, "b": 11.183, "c": 7.073, "beta": 104.98}, "sites": [["Mg", "4e", 0, 0.1032, 0.25], ["Ga", "8f", 0.195, 0.4082, 0.2412], ["Te", "4e", 0, 0.7384, 0.25], ["Se", "8f", 0.1077, 0.0891, 0.6351], ["Se", "8f", 0.131, 0.4287, 0.5275], ["Se", "8f", 0.1425, 0.2151, 0.1125]], "relaxed_in": "r²SCAN+rVV10", "before_relaxation": {"source": "a calculated one from the Alexandria database", "space_group": "C2/c", "cell": {"a": 13.221, "b": 11.426, "c": 7.114, "beta": 104.19}, "sites": [["Mg", "4e", 0, 0.1056, 0.25], ["Ga", "8f", 0.1944, 0.4071, 0.2527], ["Te", "4e", 0, 0.7408, 0.25], ["Se", "8f", 0.1075, 0.0866, 0.6346], ["Se", "8f", 0.1324, 0.4265, 0.5462], ["Se", "8f", 0.1416, 0.2177, 0.1128]]}}, "notes_on_the_results": {"notes": ["Through its 6 Se, Mg shares edges with 2 Mg and 3 Te, and corners with 6 Ga. Through its 4 Se, Ga shares corners with 3 Mg, 2 Ga (Ga–Se–Ga 118°) and 2 Te. Through its 4 Se, Te shares edges with 3 Mg, and corners with 4 Ga.", "The formation energy is relative to hcp Mg, α-Ga, trigonal Te and trigonal Se.", "No moments survive from a start with parallel spins.", "The band gap is indirect, from a point near k = (1, 0, −0.3) to a point near k = (0.48, 0, −0.09). At their nearest, the two edges' k-points lie 0.28 Å⁻¹ apart. The least direct gap lies at a point near k = (0.03, 0.47, 0.18). Here k is in the reciprocal axes of the conventional cell."], "on_the_method": {"known_error": "On compounds with a large volume per atom in our tests, it missed measured formation enthalpies by 0.06 eV per atom and volumes by 1.7% on average. Its competing phases and elements may have used any of our builds. Put on one zero, their energies agreed within 0.13 meV per atom in nine of ten, but about one magnetic run in fifty ended in another state."}}, "run_times": {"relaxation_and_ground_state": ["The learned potential PET-MAD, first guess at the structure, which DFT may not use (20 atoms): 12 s on 4 vCPUs (AMD EPYC).", "r²SCAN+rVV10 single point, 2 runs (20 atoms): 12 s (90 k-points) and 13 s (24 k-points, spin-polarised) on 16 vCPUs (AMD EPYC).", "r²SCAN+rVV10 single point (20 atoms, 12 k-points): 12 s on 4 vCPUs (AMD EPYC).", "r²SCAN+rVV10 relaxation (20 atoms, 24 k-points, 8 steps): 19 s on 16 vCPUs (AMD EPYC).", "r²SCAN+rVV10 single point with band energies, 4 runs (20 atoms, 24 k-points): from 12 s (bands at 15 k-points) to 25 s (bands at 69 k-points) on 16 vCPUs (AMD EPYC), summing to 78 s.", "r²SCAN+rVV10+SOC single point with band energies (20 atoms, 12 k-points, bands at 15 k-points): 26 s on 16 vCPUs (AMD EPYC).", "Together these used 41 vCPU-minutes."]}}